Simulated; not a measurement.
{"formula": "Sr6Mg7H26", "space_group": "C2/m", "property": "refractive index and optical absorption", "method": {"name": "r²SCAN by independent particles, moved to HSE06's gap, without excitons, local fields, phonons or spin–orbit coupling", "program": "dft", "known_error": "In our tests on 54 crystals with direct gaps over 1.2 eV, it missed the refractive index measured below the gap by 3% on average, while Abbe numbers were about a quarter too high, and absorption near the edge was often only half the measured."}, "notes": ["The onsets share the error of HSE06's gap. In our tests on 150 semiconductors to which it gave 1 to 4 eV, HSE06 missed the measured gap by 0.3 eV on average, and was up to about 1 eV too narrow in ionic ones.", "Coordinates of k are in the reciprocal axes of the conventional cell.", "The remaining notes are on the crystal's structure and ground state.", "The measured crystal that matches it was made under high pressure, and may be only metastable at normal pressure.", "The gap in r²SCAN is typically 20 to 30% too narrow, by our tests."], "values": {"refractive_index_at_long_wavelengths": 1.93, "electronic_permittivity": 3.74, "refractive_index_at_589_nm": 2.0, "refractive_index_at_589_nm_by_polarisation": {"at 64° from a": 1.99, "at 25° from c": 2.0, "along b": 2.01}, "birefringence_at_long_wavelengths": 0.013, "birefringence_at_589_nm": 0.015, "abbe_number": 20, "onset_of_direct_absorption_at_1_per_μm_eV": 4.35, "onset_above_band_gap_eV": 0.41, "onset_of_direct_absorption_at_10_per_μm_eV": 4.95, "direct_absorption_at_589_nm_per_μm": 0, "efficiency_of_an_ideal_solar_cell_0.5_μm_thick_by_direct_absorption_percent": 0.0}, "structure": {"cell": {"a": 18.14, "b": 5.618, "c": 11.55, "beta": 128.45}, "sites": [["Sr", "4i", 0.1443, 0, 0.4064], ["Sr", "4i", 0.1598, 0, 0.9018], ["Sr", "4i", 0.3512, 0, 0.8455], ["Mg", "2a", 0, 0, 0], ["Mg", "4h", 0, 0.2441, 0.5], ["Mg", "4i", 0.2783, 0, 0.2901], ["Mg", "4i", 0.4844, 0, 0.2207], ["H", "4i", 0.0931, 0, 0.5771], ["H", "4i", 0.1291, 0, 0.1684], ["H", "4i", 0.3503, 0, 0.0764], ["H", "4i", 0.3849, 0, 0.6708], ["H", "4i", 0.4122, 0, 0.4231], ["H", "8j", 0.0124, 0.2264, 0.6789], ["H", "8j", 0.0263, 0.2535, 0.9162], ["H", "8j", 0.2452, 0.2588, 0.6193], ["H", "8j", 0.2483, 0.2662, 0.8537]], "relaxed_in": "r²SCAN", "starting_structure": "a measured one, of the deuterated compound, from the Crystallography Open Database"}, "ground_state": {"method": "r²SCAN", "program": "dft", "energy_above_hull_meV_per_atom": 3, "magnetic_order": "none"}, "notes_on_the_results": {"notes": ["Every transition is moved up by 0.47 eV, which makes the least direct gap 4.32 eV, as in HSE06. The band gap in HSE06 is 3.94 eV, and without phonons nothing is absorbed between the two.", "The transition across r²SCAN's least direct gap, at a point near k = (0.4, 0, −0.38), is weak: its Kane energy 2|p|²/m is 0.03 eV, as a mean over polarisations. The first transition at that point whose mean Kane energy is 1 eV or more lies 0.92 eV higher.", "Some polarisation reaches 1 per μm at 4.33 eV, and at 4.47 eV all of them do, a spread of 0.14 eV. The first polarisation lies at 11° from a and the last perpendicular to the ab plane, 80° apart.", "Up to 11 eV, the mean ε₂, smoothed, has a peak of 7.0 at 6.6 eV."]}, "run_times": {"this_property": ["HSE06 single point with band energies (39 atoms, 16 k-points, bands at 8 k-points): 39 s on 16 vCPUs (AMD EPYC).", "r²SCAN single point with independent-particle optics, 2 runs (39 atoms, 45 k-points): 12 s (1 k-point for the optics, 93 empty bands) and 3.3 min (135 empty bands) on 16 vCPUs (AMD EPYC).", "Together these used 66 vCPU-minutes."]}}